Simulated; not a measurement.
{"formula": "Bi2MnCrO6", "space_group": "P1", "property": "surface energy and band edges", "of": {"face": "(1 1 -1)", "terminations": ["2 O, with MnCr at 0.19 Å beneath it as cut", "2 O, with 2 Bi at 0.24 Å beneath it as cut"]}, "method": {"name": "r²SCAN+U (U = 1.7 eV on Mn and 1 eV on Cr) on a slab", "program": "dft"}, "notes": ["The cut breaks 6.2 Bi–O (2.35 to 2.40 Å), 3.1 Cr–O (1.99 Å) and 3.1 Mn–O (1.92 Å) bonds per nm², for the two new faces together.", "The slab's two sides differ, so its energy and stress are their means, and any pair of numbers is in the order of the terminations.", "With a U, the d or f electrons at a face may have several states, and no other was sought.", "The slab is bare and stoichiometric. A learned potential (PET-OMat) chose its cut.", "The values leave out spin–orbit coupling.", "The remaining notes are on the crystal's structure and ground state.", "In our tests on oxides, the gap in r²SCAN with a U missed measured ones by 0.5 eV on average, and was about as often too wide as too narrow.", "r²SCAN+U can choose the wrong magnetic order, or give one to a crystal that really has none."], "caution": "Some of these results are doubtful; see the notes after them.", "structure": {"cell": {"a": 5.392, "b": 5.451, "c": 5.637, "alpha": 118.69, "beta": 117.7, "gamma": 90.14}, "sites": [["Bi", "1a", 0, 0, 0], ["Bi", "1a", 0.4858, 0.5043, 0.0018], ["Mn", "1a", 0.7693, 0.3329, 0.5554], ["Cr", "1a", 0.2806, 0.8421, 0.5664], ["O", "1a", 0.0765, 0.1501, 0.5602], ["O", "1a", 0.1155, 0.6424, 0.1063], ["O", "1a", 0.4506, 0.1083, 0.0492], ["O", "1a", 0.5474, 0.6088, 0.6616], ["O", "1a", 0.6112, 0.1161, 0.6637], ["O", "1a", 0.9645, 0.6384, 0.5547]], "relaxed_in": "r²SCAN+U (U = 1.7 eV on Mn and 1 eV on Cr)", "starting_structure": "a calculated one from the Alexandria database", "slab": {"atoms": 50, "thickness_A": 19.1, "surface_cell": {"a": 5.66, "b": 5.71, "gamma": 85.0}}}, "values": {"mean_surface_energy_J_per_m2": null, "ionisation_energy_eV": null, "electron_affinity_eV": null}, "ground_state": {"method": "r²SCAN+U", "program": "dft", "energy_above_hull_meV_per_atom": 41, "magnetic_order": "ferromagnetic"}, "notes_on_the_results": {"notes": ["As cut, the slab seems to have an electric field inside, from a polar cut or from charge that passes between its sides, and it wasn't relaxed. Another termination of this face needn't have one. Such a field tilts a slab's levels, and makes its energy depend on its thickness. So its figures are unreliable, and none is given as a value."], "on_the_method": {"known_error": "None applies, since it gives no value."}}, "run_times": {"this_property": ["The learned potential PET-OMat, first guess at the structure, which DFT may not use (10 atoms): 8 s on 4 vCPUs (Intel Xeon).", "The learned potential PET-OMat, screening and relaxations of candidate slabs, 5 runs (at most 96 atoms): from 79 s (1 face) to 6.3 min (12 faces) on 16 vCPUs, summing to 13 min.", "r²SCAN+U single point, 26 runs (spin-polarised): from 12 s (10 atoms, 225 k-points) to 7.7 min (50 atoms, 110 k-points, cell with vacuum) on 16 vCPUs, summing to 62 min.", "r²SCAN+U relaxation in a fixed cell, 7 runs (spin-polarised): from 24 s (10 atoms, 240 k-points, 6 steps) to 4.5 min (50 atoms, 49 k-points, cell with vacuum, 5 steps) on 16 vCPUs (AMD EPYC), summing to 14 min.", "r²SCAN+U single point with band energies, 3 runs (spin-polarised): from 10 s (10 atoms, 175 k-points, bands at 1 k-point) to 7.1 min (50 atoms, 110 k-points, bands at 38 k-points, cell with vacuum) on 16 vCPUs (AMD EPYC), summing to 11 min.", "r²SCAN+U single point with band energies (10 atoms, 4×4×4 k-mesh, bands at 1 k-point, spin-polarised): 22 s on 4 vCPUs (AMD EPYC).", "HSE06 single point with band energies (10 atoms, 4×4×4 k-mesh, bands at 2 k-points, spin-polarised): 48 s on 16 vCPUs (AMD EPYC).", "HSE06 single point, 2 runs (spin-polarised, cell with vacuum): 30 min (30 atoms, 16 k-points) and 40 min (40 atoms, 9 k-points) on 16 vCPUs (AMD EPYC).", "Together these used 46 vCPU-hours.", "These runs were for 5 cuts of its faces together."]}}